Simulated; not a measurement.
{"material": "AuGa on AlN(000-1)", "family": "contacts to nitride semiconductors", "design": {"semiconductor": "AlN", "face": "(000-1)", "contact": "AuGa"}, "name": "AuGa on AlN(000-1)", "semiconductor": "AlN", "semiconductor_face": "(000-1)", "contact": "AuGa", "contact_structure": "relaxed from COD 9008926", "contact_space_group": "Pnma", "spin": "none, so any magnetic order is left out", "terminating_element": null, "segregated_element": null, "method": "Periodic cells of alternating semiconductor and contact, each with two interfaces and its own orientation of the contact, which takes the strain. The learned potential PET-MAD chose each cell's endings and arrangement. Our DFT code then relaxed all but the semiconductor's middle in r²SCAN (PAW, 480 eV). A barrier joins r²SCAN's Fermi level to the bulk's HSE06 band edges through the electrostatic potential in that middle, with spin–orbit coupling in the valence edge. It is the named face's, and the interface energy is the mean of that face's and the opposite one's. The interface energy is against the bulk semiconductor and the strained contact, whose strain energy is the learned potential's, at the chemical potentials given, which are in the middle of any range that is left free, and against the pure element for any added atoms. That with no reservoir has each cell at the potentials that favour it least, of those that the two crystals allow. A relaxation has settled once its forces are under 0.12 eV/Å and the next step promises under 0.03 eV, or once they are under 0.35 eV/Å and two steps have gained under 0.03 eV.", "check_against_measurements": {"summary": "This method failed its comparison with measurements on such contacts. Against published electron barriers of 13 contacts on GaN and AlN, it was 1.16 eV off (root mean square), though studies of n-type and p-type layers differ by more than that among themselves. Within one study, the difference between two contacts was 1.00 eV off, which is worse than the 0.42 eV of predicting none. AlGaN₂, BN, most compounds and interface energies are unchecked. That comparison came before the search was made to favour stoichiometric faces, and a rerun of most of its cases was still worse than predicting none. The calculated gaps of GaN and AlN are 3.15 and 5.61 eV, against a measured 3.43 (Liu et al., MRS Proceedings) and 6.02 (Physical Review B 82, 075208, 2010). So these values are this method's, and aren't known to be a real contact's.", "properties": {}}, "notes": ["on this polar face the barrier is rough, as the potential's slope in the semiconductor's middle is followed in a straight line to the face", "every interface is clean and at 0 K; the search lets the outer 3 to 4 Å of each crystal mix, which for a reactive metal can take up most or all of the contact, as that may be only 11 Å thick", "the search is short and can miss the lowest arrangement, and the barriers have no image lowering or band bending", "the k-mesh is shifted to leave out the zone's centre, so states at a band's very edge aren't sampled; a negative barrier means that the Fermi level lies in the band, and its size is rough", "VASP supplied the band edges' small steps from the k-mesh to the true extrema, and the spin–orbit shift", "in choosing the cells, any more or less N than a stoichiometric face has was priced at whichever end of the semiconductor's range of chemical potentials favours it least", "the search could add or remove outer atoms, so the element that meets the contact needn't be the one that usually ends this face"], "electron_barrier_eV": 2.76, "hole_barrier_eV": 2.85, "hse06_band_gap_eV": 5.61, "interface_energy_J_per_m2": 1.73, "interface_energy_with_no_reservoir_J_per_m2": 1.75, "values_are": "means over the cells", "cells_without_a_result": 0, "barrier_standard_error_eV": 0.19, "barrier_standard_error_is": "from the 0.27 eV by which such a contact's cells usually scatter", "chemical_potentials_against_the_elements_eV": {"Al": -1.63, "N": -1.63, "Au": -0.22, "Ga": -0.22}, "cells": [{"contact_face": "(100)", "contact_strains_percent": [-0.5, -2.2], "area_angstrom2": 66.8, "formula": "Al72Au30Ga30N72", "electron_barrier_eV": 2.79, "hole_barrier_eV": 2.82, "interface_energy_J_per_m2": 1.61, "rough_electron_barrier_at_the_opposite_face_eV": 2.59, "k_mesh": [4, 4, 1], "largest_force_eV_per_angstrom": 0.026, "relaxation_settled": true, "thickest_mixed_layer_angstrom": 0.0, "contact_atoms": 60, "contact_atoms_over_3.6_angstrom_from_the_semiconductors": 43, "structure_from_the_learned_potential": {"lattice_angstrom": [[6.212, 0.0, 0.0], [0.0, 10.759, 0.0], [2.369, -0.216, 38.794]], "species": ["Au", "Au", "Au", "Au", "Au", "Au", "Ga", "Ga", "Ga", "Ga", "Ga", "Ga", "Au", "Au", "Au", "Au", "Au", "Au", "Al", "Al", "Al", "Al", "Al", "Al", "Al", "Al", "N", "N", "N", "N", "N", "N", "N", "N", "Al", "Al", "Al", "Al", "Al", "Al", "Al", "Al", "N", "N", "N", "N", "N", "N", "N", "N", "Al", "Al", "Al", "Al", "Al", "Al", "Al", "Al", "N", "N", "N", "N", "N", "N", "N", "N", "Al", "Al", "Al", "Al", "Al", "Al", "Al", "Al", "N", "N", "N", "N", "N", "N", "N", "N", "Al", "Al", "Al", "Al", "Al", "Al", "Al", "Al", "N", "N", "N", "N", "N", "N", "N", "N", "Al", "Al", "Al", "Al", "Al", "Al", "Al", "Al", "N", "N", "N", "N", "N", "N", "N", "N", "Al", "Al", "Al", "Al", "Al", "Al", "Al", "Al", "N", "N", "N", "N", "N", "N", "N", "N", "Al", "Al", "Al", "Al", "Al", "Al", "Al", "Al", "N", "N", "N", "N", "N", "N", "N", "N", "Al", "Al", "Al", "Al", "Al", "Al", "Al", "Al", "N", "N", "N", "N", "N", "N", "N", "N", "Ga", "Ga", "Ga", "Ga", "Ga", "Ga", "Au", "Au", "Au", "Au", "Au", "Au", "Ga", "Ga", "Ga", "Ga", "Ga", "Ga", "Au", "Au", "Au", "Au", "Au", "Au", "Ga", "Ga", "Ga", "Ga", "Ga", "Ga", "Au", "Au", "Au", "Au", "Au", "Au", "Ga", "Ga", "Ga", "Ga", "Ga", "Ga"], "cartesian_positions_angstrom": [[2.947, 2.904, -15.691], [3.015, 6.58, -15.725], [2.996, 10.048, -15.639], [5.266, 4.738, -15.629], [5.289, 8.311, -15.65], [5.242, 1.104, -15.489], [1.507, 4.816, -14.656], [1.484, 1.054, -14.54], [1.453, 8.279, -14.566], [4.348, 2.958, -13.44], [4.244, 6.526, -13.333], [4.292, 10.103, -13.272], [1.928, 2.972, -12.774], [5.934, 4.79, -12.737], [5.888, 8.259, -12.625], [5.927, 1.177, -12.577], [1.914, 10.084, -12.504], [1.947, 6.505, -12.466], [4.69, 2.657, -10.294], [1.549, 8.074, -10.296], [3.069, 5.433, -10.266], [0.034, 0.027, -10.256], [4.719, 8.079, -10.26], [1.556, 2.686, -10.262], [3.061, 10.718, -10.238], [6.193, 5.36, -10.244], [3.138, 3.61, -9.752], [4.624, 0.868, -9.694], [4.647, 6.282, -9.699], [3.135, 8.92, -9.687], [6.21, 3.566, -9.665], [0.029, 8.999, -9.636], [1.567, 0.919, -9.624], [1.51, 6.281, -9.621], [3.114, 3.593, -7.771], [4.649, 0.888, -7.747], [4.655, 6.279, -7.75], [3.113, 8.951, -7.742], [6.21, 3.581, -7.737], [0.011, 8.976, -7.72], [1.556, 0.903, -7.716], [1.541, 6.281, -7.711], [4.652, 2.684, -7.195], [3.106, 5.378, -7.191], [1.565, 2.704, -7.186], [4.668, 8.065, -7.178], [3.106, 10.745, -7.18], [6.198, 5.374, -7.178], [6.207, 0.011, -7.172], [1.56, 8.073, -7.164], [-0.005, 5.377, -5.26], [1.557, 8.071, -5.253], [-0.002, 0.004, -5.257], [1.559, 2.695, -5.264], [3.108, 5.377, -5.265], [4.661, 8.067, -5.26], [3.108, 10.755, -5.26], [4.656, 2.688, -5.268], [4.657, 6.275, -4.689], [6.212, 8.967, -4.689], [4.656, 0.898, -4.689], [6.21, 3.582, -4.694], [1.552, 6.272, -4.694], [3.11, 8.964, -4.685], [1.555, 0.899, -4.694], [3.108, 3.587, -4.69], [4.659, 6.276, -2.781], [6.212, 8.966, -2.781], [4.659, 0.897, -2.781], [6.212, 3.586, -2.781], [1.553, 6.276, -2.781], [3.106, 8.966, -2.781], [1.553, 0.897, -2.781], [3.106, 3.586, -2.781], [0.0, 5.38, -2.193], [1.553, 8.069, -2.193], [0.0, 0.0, -2.193], [1.553, 2.69, -2.193], [3.106, 5.38, -2.193], [4.659, 8.069, -2.193], [3.106, 10.759, -2.193], [4.659, 2.69, -2.193], [0.0, 5.38, -0.294], [1.553, 8.069, -0.294], [0.0, 0.0, -0.294], [1.553, 2.69, -0.294], [3.106, 5.38, -0.294], [4.659, 8.069, -0.294], [3.106, 10.759, -0.294], [4.659, 2.69, -0.294], [4.659, 6.276, 0.294], [6.212, 8.966, 0.294], [4.659, 0.897, 0.294], [6.212, 3.586, 0.294], [1.553, 6.276, 0.294], [3.106, 8.966, 0.294], [1.553, 0.897, 0.294], [3.106, 3.586, 0.294], [4.659, 6.276, 2.193], [6.212, 8.966, 2.193], [4.659, 0.897, 2.193], [6.212, 3.586, 2.193], [1.553, 6.276, 2.193], [3.106, 8.966, 2.193], [1.553, 0.897, 2.193], [3.106, 3.586, 2.193], [0.0, 5.38, 2.781], [1.553, 8.069, 2.781], [0.0, 0.0, 2.781], [1.553, 2.69, 2.781], [3.106, 5.38, 2.781], [4.659, 8.069, 2.781], [3.106, 10.759, 2.781], [4.659, 2.69, 2.781], [-0.001, 5.386, 4.679], [1.554, 8.065, 4.68], [0.001, -0.004, 4.672], [1.555, 2.692, 4.678], [3.109, 5.384, 4.679], [4.66, 8.064, 4.677], [3.105, 10.755, 4.676], [4.66, 2.695, 4.667], [4.658, 6.277, 5.301], [6.21, 8.959, 5.283], [4.66, 0.9, 5.256], [6.208, 3.593, 5.268], [1.555, 6.272, 5.294], [3.109, 8.957, 5.28], [1.55, 0.893, 5.267], [3.111, 3.594, 5.274], [4.661, 0.9, 7.135], [6.208, 3.6, 7.152], [1.546, 0.892, 7.156], [3.114, 3.602, 7.163], [3.117, 8.952, 7.171], [6.203, 8.955, 7.175], [1.556, 6.268, 7.191], [4.657, 6.28, 7.205], [3.118, 10.755, 7.722], [1.553, 2.704, 7.715], [6.193, 10.751, 7.755], [4.664, 2.688, 7.773], [1.554, 8.067, 7.791], [0.0, 5.378, 7.804], [3.107, 5.38, 7.826], [4.662, 8.068, 7.832], [3.104, 0.015, 9.584], [1.553, 2.685, 9.573], [6.202, 0.005, 9.64], [4.672, 2.688, 9.655], [1.558, 8.074, 9.666], [6.185, 5.382, 9.7], [3.133, 5.384, 9.741], [4.667, 8.046, 9.754], [1.552, 0.9, 10.07], [3.102, 3.557, 10.244], [3.104, 8.997, 10.254], [4.643, 0.895, 10.274], [0.021, 3.574, 10.26], [1.549, 6.281, 10.296], [4.663, 6.268, 10.334], [0.018, 8.975, 10.305], [2.863, 3.186, 12.124], [2.865, 9.384, 12.129], [4.316, 0.9, 12.22], [1.325, 6.304, 12.2], [0.276, 3.322, 12.186], [0.276, 9.25, 12.231], [1.454, 0.905, 12.328], [5.05, 6.172, 12.659], [4.692, 2.889, 13.845], [4.674, 9.681, 13.866], [2.371, 4.825, 13.952], [2.297, 7.806, 13.979], [0.255, 0.916, 14.537], [5.901, 7.656, 14.765], [5.968, 4.883, 14.79], [3.092, 6.316, 15.936], [2.956, 9.875, 15.733], [2.97, 2.776, 15.72], [5.392, 6.304, 16.993], [5.443, 9.958, 16.646], [5.446, 2.705, 16.639], [1.471, 8.116, 16.869], [1.557, 0.958, 16.772], [1.487, 4.522, 16.884], [3.94, 8.246, 18.009], [3.986, 0.959, 17.927], [3.922, 4.374, 18.045], [0.875, 6.304, 18.93], [0.696, 9.91, 18.789], [0.677, 2.726, 18.811], [4.579, 6.306, 19.93], [4.574, 9.966, 20.032], [4.567, 2.66, 20.073], [2.25, 8.184, 20.016], [2.22, 0.936, 19.868], [2.232, 4.438, 20.07], [6.045, 8.13, 21.084], [6.145, 0.913, 21.167], [6.022, 4.507, 21.135], [2.923, 6.322, 21.964], [2.891, 9.94, 22.031], [2.846, 2.636, 22.058]]}, "structure_relaxed_in_r2scan": {"lattice_angstrom": [[6.212, 0.0, 0.0], [0.0, 10.759, 0.0], [2.424, -0.216, 38.716]], "species": ["Au", "Au", "Au", "Au", "Au", "Au", "Ga", "Ga", "Ga", "Ga", "Ga", "Ga", "Au", "Au", "Au", "Au", "Au", "Au", "Al", "Al", "Al", "Al", "Al", "Al", "Al", "Al", "N", "N", "N", "N", "N", "N", "N", "N", "Al", "Al", "Al", "Al", "Al", "Al", "Al", "Al", "N", "N", "N", "N", "N", "N", "N", "N", "Al", "Al", "Al", "Al", "Al", "Al", "Al", "Al", "N", "N", "N", "N", "N", "N", "N", "N", "Al", "Al", "Al", "Al", "Al", "Al", "Al", "Al", "N", "N", "N", "N", "N", "N", "N", "N", "Al", "Al", "Al", "Al", "Al", "Al", "Al", "Al", "N", "N", "N", "N", "N", "N", "N", "N", "Al", "Al", "Al", "Al", "Al", "Al", "Al", "Al", "N", "N", "N", "N", "N", "N", "N", "N", "Al", "Al", "Al", "Al", "Al", "Al", "Al", "Al", "N", "N", "N", "N", "N", "N", "N", "N", "Al", "Al", "Al", "Al", "Al", "Al", "Al", "Al", "N", "N", "N", "N", "N", "N", "N", "N", "Al", "Al", "Al", "Al", "Al", "Al", "Al", "Al", "N", "N", "N", "N", "N", "N", "N", "N", "Ga", "Ga", "Ga", "Ga", "Ga", "Ga", "Au", "Au", "Au", "Au", "Au", "Au", "Ga", "Ga", "Ga", "Ga", "Ga", "Ga", "Au", "Au", "Au", "Au", "Au", "Au", "Ga", "Ga", "Ga", "Ga", "Ga", "Ga", "Au", "Au", "Au", "Au", "Au", "Au", "Ga", "Ga", "Ga", "Ga", "Ga", "Ga"], "cartesian_positions_angstrom": [[2.893, 2.926, -15.702], [2.967, 6.579, -15.729], [2.95, 10.039, -15.604], [5.224, 4.719, -15.593], [5.251, 8.307, -15.56], [5.21, 1.128, -15.471], [1.469, 4.831, -14.652], [1.461, 1.053, -14.565], [1.438, 8.266, -14.516], [4.396, 2.967, -13.505], [4.26, 6.539, -13.376], [4.33, 10.07, -13.254], [1.945, 2.958, -12.801], [5.943, 4.81, -12.724], [5.924, 8.215, -12.585], [5.943, 1.172, -12.579], [1.946, 10.064, -12.496], [1.996, 6.466, -12.459], [4.687, 2.661, -10.3], [1.556, 8.076, -10.309], [3.068, 5.45, -10.291], [0.029, 0.03, -10.272], [4.73, 8.077, -10.279], [1.551, 2.686, -10.299], [3.049, 10.705, -10.269], [6.19, 5.367, -10.262], [3.132, 3.616, -9.755], [4.611, 0.871, -9.695], [4.647, 6.283, -9.68], [3.144, 8.917, -9.67], [6.213, 3.563, -9.666], [0.038, 9.011, -9.624], [1.564, 0.927, -9.628], [1.502, 6.281, -9.608], [3.112, 3.597, -7.801], [4.644, 0.887, -7.772], [4.656, 6.28, -7.769], [3.117, 8.948, -7.762], [6.212, 3.58, -7.761], [0.014, 8.978, -7.737], [1.556, 0.905, -7.742], [1.538, 6.281, -7.729], [4.65, 2.685, -7.194], [3.105, 5.378, -7.182], [1.566, 2.704, -7.18], [4.672, 8.066, -7.165], [3.103, 10.745, -7.172], [6.197, 5.37, -7.167], [6.205, 0.016, -7.166], [1.561, 8.072, -7.153], [-0.006, 5.376, -5.268], [1.557, 8.072, -5.26], [-0.003, 0.007, -5.266], [1.558, 2.696, -5.274], [3.107, 5.377, -5.274], [4.662, 8.068, -5.266], [3.106, 10.755, -5.27], [4.654, 2.689, -5.281], [4.656, 6.276, -4.68], [6.213, 8.971, -4.68], [4.655, 0.9, -4.683], [6.21, 3.582, -4.687], [1.552, 6.274, -4.685], [3.11, 8.966, -4.677], [1.554, 0.901, -4.686], [3.109, 3.588, -4.683], [4.659, 6.276, -2.781], [6.212, 8.966, -2.781], [4.659, 0.897, -2.781], [6.212, 3.586, -2.781], [1.553, 6.276, -2.781], [3.106, 8.966, -2.781], [1.553, 0.897, -2.781], [3.106, 3.586, -2.781], [0.0, 5.38, -2.193], [1.553, 8.069, -2.193], [0.0, 0.0, -2.193], [1.553, 2.69, -2.193], [3.106, 5.38, -2.193], [4.659, 8.069, -2.193], [3.106, 10.759, -2.193], [4.659, 2.69, -2.193], [0.0, 5.38, -0.294], [1.553, 8.069, -0.294], [0.0, 0.0, -0.294], [1.553, 2.69, -0.294], [3.106, 5.38, -0.294], [4.659, 8.069, -0.294], [3.106, 10.759, -0.294], [4.659, 2.69, -0.294], [4.659, 6.276, 0.294], [6.212, 8.966, 0.294], [4.659, 0.897, 0.294], [6.212, 3.586, 0.294], [1.553, 6.276, 0.294], [3.106, 8.966, 0.294], [1.553, 0.897, 0.294], [3.106, 3.586, 0.294], [4.659, 6.276, 2.193], [6.212, 8.966, 2.193], [4.659, 0.897, 2.193], [6.212, 3.586, 2.193], [1.553, 6.276, 2.193], [3.106, 8.966, 2.193], [1.553, 0.897, 2.193], [3.106, 3.586, 2.193], [0.0, 5.38, 2.781], [1.553, 8.069, 2.781], [0.0, 0.0, 2.781], [1.553, 2.69, 2.781], [3.106, 5.38, 2.781], [4.659, 8.069, 2.781], [3.106, 10.759, 2.781], [4.659, 2.69, 2.781], [-0.0, 5.385, 4.685], [1.554, 8.065, 4.686], [0.001, -0.003, 4.68], [1.554, 2.691, 4.688], [3.109, 5.384, 4.685], [4.66, 8.065, 4.681], [3.103, 10.757, 4.685], [4.66, 2.696, 4.673], [4.66, 6.279, 5.292], [6.211, 8.959, 5.273], [4.66, 0.904, 5.248], [6.208, 3.595, 5.262], [1.556, 6.274, 5.286], [3.109, 8.958, 5.272], [1.549, 0.896, 5.267], [3.112, 3.595, 5.267], [4.661, 0.9, 7.136], [6.209, 3.601, 7.157], [1.542, 0.893, 7.177], [3.117, 3.601, 7.166], [3.119, 8.952, 7.174], [6.202, 8.955, 7.177], [1.559, 6.271, 7.194], [4.661, 6.282, 7.207], [3.12, 10.753, 7.699], [1.554, 2.712, 7.696], [6.186, 10.746, 7.733], [4.666, 2.688, 7.758], [1.554, 8.069, 7.775], [0.003, 5.381, 7.789], [3.112, 5.382, 7.806], [4.662, 8.066, 7.818], [3.098, 0.015, 9.576], [1.552, 2.686, 9.576], [6.196, 0.004, 9.64], [4.674, 2.689, 9.662], [1.559, 8.082, 9.668], [6.192, 5.381, 9.703], [3.14, 5.379, 9.735], [4.67, 8.055, 9.762], [1.544, 0.902, 9.996], [3.106, 3.56, 10.219], [3.107, 9.0, 10.232], [4.637, 0.895, 10.247], [0.022, 3.577, 10.238], [1.559, 6.284, 10.268], [4.671, 6.271, 10.315], [0.02, 8.979, 10.291], [2.85, 3.175, 12.12], [2.867, 9.402, 12.123], [4.272, 0.896, 12.196], [1.412, 6.279, 12.186], [0.313, 3.345, 12.19], [0.324, 9.266, 12.24], [1.433, 0.91, 12.279], [5.103, 6.167, 12.603], [4.724, 2.83, 13.815], [4.699, 9.713, 13.841], [2.419, 4.804, 13.932], [2.264, 7.85, 13.947], [0.253, 0.898, 14.496], [5.871, 7.644, 14.728], [5.949, 4.868, 14.752], [3.059, 6.333, 15.863], [2.931, 9.862, 15.673], [2.952, 2.745, 15.655], [5.329, 6.303, 16.935], [5.359, 9.983, 16.684], [5.365, 2.675, 16.675], [1.404, 8.097, 16.809], [1.504, 0.94, 16.708], [1.433, 4.519, 16.788], [3.878, 8.235, 17.914], [3.882, 0.953, 17.896], [3.861, 4.388, 17.934], [0.829, 6.297, 18.843], [0.739, 9.935, 18.716], [0.736, 2.711, 18.724], [4.602, 6.314, 19.862], [4.599, 9.943, 19.968], [4.597, 2.668, 19.99], [2.265, 8.172, 19.928], [2.246, 0.93, 19.901], [2.266, 4.454, 19.979], [6.099, 8.129, 21.035], [6.13, 0.894, 21.13], [6.068, 4.516, 21.053], [2.911, 6.341, 21.846], [2.886, 9.898, 21.939], [2.861, 2.667, 21.964]]}}, {"contact_face": "(001)", "contact_strains_percent": [0.3, -0.5], "area_angstrom2": 66.8, "formula": "Al72Au24Ga25N72", "electron_barrier_eV": 2.73, "hole_barrier_eV": 2.88, "interface_energy_J_per_m2": 1.86, "rough_electron_barrier_at_the_opposite_face_eV": 2.48, "k_mesh": [4, 4, 1], "largest_force_eV_per_angstrom": 0.031, "relaxation_settled": true, "thickest_mixed_layer_angstrom": 0.0, "contact_atoms": 49, "contact_atoms_over_3.6_angstrom_from_the_semiconductors": 32, "structure_from_the_learned_potential": {"lattice_angstrom": [[6.212, 0.0, 0.0], [0.0, 10.759, 0.0], [-1.357, 0.55, 36.271]], "species": ["Ga", "Ga", "Ga", "Ga", "Ga", "Ga", "Ga", "Au", "Au", "Au", "Au", "Au", "Au", "Al", "Al", "Al", "Al", "Al", "Al", "Al", "Al", "N", "N", "N", "N", "N", "N", "N", "N", "Al", "Al", "Al", "Al", "Al", "Al", "Al", "Al", "N", "N", "N", "N", "N", "N", "N", "N", "Al", "Al", "Al", "Al", "Al", "Al", "Al", "Al", "N", "N", "N", "N", "N", "N", "N", "N", "Al", "Al", "Al", "Al", "Al", "Al", "Al", "Al", "N", "N", "N", "N", "N", "N", "N", "N", "Al", "Al", "Al", "Al", "Al", "Al", "Al", "Al", "N", "N", "N", "N", "N", "N", "N", "N", "Al", "Al", "Al", "Al", "Al", "Al", "Al", "Al", "N", "N", "N", "N", "N", "N", "N", "N", "Al", "Al", "Al", "Al", "Al", "Al", "Al", "Al", "N", "N", "N", "N", "N", "N", "N", "N", "Al", "Al", "Al", "Al", "Al", "Al", "Al", "Al", "N", "N", "N", "N", "N", "N", "N", "N", "Al", "Al", "Al", "Al", "Al", "Al", "Al", "Al", "N", "N", "N", "N", "N", "N", "N", "N", "Ga", "Ga", "Ga", "Ga", "Ga", "Ga", "Au", "Au", "Au", "Au", "Au", "Au", "Ga", "Ga", "Ga", "Ga", "Ga", "Ga", "Au", "Au", "Au", "Au", "Au", "Au", "Ga", "Ga", "Ga", "Ga", "Ga", "Ga", "Au", "Au", "Au", "Au", "Au", "Au"], "cartesian_positions_angstrom": [[4.433, 10.656, -14.994], [3.546, 3.562, -15.102], [3.893, 7.239, -14.958], [1.405, 5.464, -14.169], [1.849, 8.842, -13.362], [1.104, 1.851, -13.468], [5.019, 4.897, -13.021], [3.016, 0.25, -12.824], [5.906, 10.232, -12.747], [4.947, 2.318, -12.762], [2.495, 3.778, -12.573], [3.015, 6.72, -12.531], [6.065, 7.232, -12.447], [1.544, 7.998, -10.303], [4.673, 8.004, -10.296], [1.582, 2.745, -10.277], [6.196, 10.747, -10.251], [3.088, 5.396, -10.212], [6.186, 5.444, -10.224], [3.111, 0.003, -10.265], [4.676, 2.688, -10.243], [1.543, 0.927, -9.737], [3.107, 8.948, -9.752], [0.013, 3.62, -9.712], [0.011, 8.947, -9.677], [1.537, 6.253, -9.603], [3.139, 3.595, -9.636], [4.657, 0.896, -9.662], [4.636, 6.259, -9.584], [3.105, 8.958, -7.777], [1.55, 0.904, -7.77], [0.003, 8.958, -7.748], [0.004, 3.597, -7.749], [1.548, 6.271, -7.697], [4.659, 0.896, -7.74], [3.115, 3.59, -7.714], [4.651, 6.274, -7.691], [3.098, 10.755, -7.211], [1.552, 2.689, -7.193], [0.006, 10.758, -7.198], [1.559, 8.074, -7.18], [4.672, 2.689, -7.182], [4.655, 8.08, -7.178], [-0.004, 5.372, -7.154], [3.1, 5.374, -7.145], [-0.0, 5.376, -5.246], [1.556, 8.074, -5.261], [0.003, -0.001, -5.272], [1.552, 2.686, -5.266], [3.104, 5.378, -5.242], [4.657, 8.077, -5.26], [3.103, 10.756, -5.277], [4.664, 2.687, -5.261], [4.658, 6.28, -4.686], [6.212, 8.968, -4.692], [4.658, 0.891, -4.7], [6.214, 3.582, -4.686], [1.551, 6.28, -4.685], [3.105, 8.969, -4.689], [1.554, 0.894, -4.696], [3.106, 3.579, -4.69], [4.659, 6.276, -2.781], [6.212, 8.966, -2.781], [4.659, 0.897, -2.781], [6.212, 3.586, -2.781], [1.553, 6.276, -2.781], [3.106, 8.966, -2.781], [1.553, 0.897, -2.781], [3.106, 3.586, -2.781], [0.0, 5.38, -2.193], [1.553, 8.069, -2.193], [0.0, 0.0, -2.193], [1.553, 2.69, -2.193], [3.106, 5.38, -2.193], [4.659, 8.069, -2.193], [3.106, 10.759, -2.193], [4.659, 2.69, -2.193], [0.0, 5.38, -0.294], [1.553, 8.069, -0.294], [0.0, 0.0, -0.294], [1.553, 2.69, -0.294], [3.106, 5.38, -0.294], [4.659, 8.069, -0.294], [3.106, 10.759, -0.294], [4.659, 2.69, -0.294], [4.659, 6.276, 0.294], [6.212, 8.966, 0.294], [4.659, 0.897, 0.294], [6.212, 3.586, 0.294], [1.553, 6.276, 0.294], [3.106, 8.966, 0.294], [1.553, 0.897, 0.294], [3.106, 3.586, 0.294], [4.659, 6.276, 2.193], [6.212, 8.966, 2.193], [4.659, 0.897, 2.193], [6.212, 3.586, 2.193], [1.553, 6.276, 2.193], [3.106, 8.966, 2.193], [1.553, 0.897, 2.193], [3.106, 3.586, 2.193], [0.0, 5.38, 2.781], [1.553, 8.069, 2.781], [0.0, 0.0, 2.781], [1.553, 2.69, 2.781], [3.106, 5.38, 2.781], [4.659, 8.069, 2.781], [3.106, 10.759, 2.781], [4.659, 2.69, 2.781], [0.003, 5.383, 4.678], [1.555, 8.065, 4.675], [0.0, -0.0, 4.674], [1.553, 2.692, 4.674], [3.107, 5.381, 4.679], [4.66, 8.066, 4.678], [3.106, 10.759, 4.674], [4.66, 2.692, 4.677], [4.661, 6.272, 5.289], [6.214, 8.963, 5.273], [4.658, 0.896, 5.272], [6.214, 3.591, 5.279], [1.554, 6.275, 5.291], [3.105, 8.964, 5.274], [1.552, 0.898, 5.274], [3.104, 3.587, 5.277], [3.105, 3.595, 7.164], [0.007, 8.957, 7.158], [0.002, 3.6, 7.166], [1.549, 0.897, 7.16], [3.1, 8.966, 7.161], [4.662, 6.265, 7.184], [4.656, 0.896, 7.16], [1.557, 6.275, 7.189], [4.661, 2.698, 7.756], [4.657, 8.07, 7.761], [-0.001, 10.748, 7.754], [1.552, 2.694, 7.778], [3.107, 5.375, 7.802], [1.557, 8.07, 7.794], [3.099, 10.759, 7.764], [0.008, 5.38, 7.815], [4.665, 2.675, 9.626], [4.662, 8.071, 9.626], [1.549, 2.698, 9.65], [6.184, 10.733, 9.632], [1.562, 8.05, 9.691], [3.093, 5.389, 9.702], [3.116, 0.009, 9.648], [0.032, 5.399, 9.725], [4.663, 0.894, 10.184], [3.112, 3.572, 10.266], [6.206, 3.581, 10.281], [4.661, 6.282, 10.258], [3.12, 8.985, 10.261], [1.573, 6.285, 10.319], [6.207, 8.953, 10.268], [1.53, 0.89, 10.214], [3.264, 3.368, 12.18], [6.042, 3.388, 12.204], [3.236, 8.96, 12.204], [4.596, 6.547, 12.189], [1.307, 0.828, 12.096], [6.088, 8.616, 12.216], [4.607, 1.03, 12.436], [1.915, 6.644, 12.656], [1.376, 9.823, 13.786], [1.557, 2.585, 13.845], [4.681, 4.742, 13.859], [4.389, 9.782, 14.432], [3.831, 1.663, 14.779], [2.138, 4.962, 14.747], [2.48, 7.802, 14.936], [0.267, 9.695, 16.065], [0.423, 2.333, 16.079], [-0.535, 5.965, 15.829], [4.402, 8.03, 16.737], [4.244, 0.522, 17.062], [4.393, 3.677, 16.564], [1.245, 7.483, 17.207], [1.039, 0.631, 17.843], [1.395, 4.522, 17.215], [2.766, 9.458, 18.186], [2.838, 2.464, 18.306], [3.487, 5.893, 18.007], [5.554, 7.749, 19.101], [5.19, 0.41, 19.47], [5.776, 4.075, 19.009], [1.179, 9.714, 20.255], [0.968, 1.967, 20.453], [1.286, 6.07, 19.735], [4.7, 9.121, 21.088], [4.278, 2.685, 20.561], [4.22, 5.789, 20.543]]}, "structure_relaxed_in_r2scan": {"lattice_angstrom": [[6.212, 0.0, 0.0], [0.0, 10.759, 0.0], [-1.268, 0.532, 36.243]], "species": ["Ga", "Ga", "Ga", "Ga", "Ga", "Ga", "Ga", "Au", "Au", "Au", "Au", "Au", "Au", "Al", "Al", "Al", "Al", "Al", "Al", "Al", "Al", "N", "N", "N", "N", "N", "N", "N", "N", "Al", "Al", "Al", "Al", "Al", "Al", "Al", "Al", "N", "N", "N", "N", "N", "N", "N", "N", "Al", "Al", "Al", "Al", "Al", "Al", "Al", "Al", "N", "N", "N", "N", "N", "N", "N", "N", "Al", "Al", "Al", "Al", "Al", "Al", "Al", "Al", "N", "N", "N", "N", "N", "N", "N", "N", "Al", "Al", "Al", "Al", "Al", "Al", "Al", "Al", "N", "N", "N", "N", "N", "N", "N", "N", "Al", "Al", "Al", "Al", "Al", "Al", "Al", "Al", "N", "N", "N", "N", "N", "N", "N", "N", "Al", "Al", "Al", "Al", "Al", "Al", "Al", "Al", "N", "N", "N", "N", "N", "N", "N", "N", "Al", "Al", "Al", "Al", "Al", "Al", "Al", "Al", "N", "N", "N", "N", "N", "N", "N", "N", "Al", "Al", "Al", "Al", "Al", "Al", "Al", "Al", "N", "N", "N", "N", "N", "N", "N", "N", "Ga", "Ga", "Ga", "Ga", "Ga", "Ga", "Au", "Au", "Au", "Au", "Au", "Au", "Ga", "Ga", "Ga", "Ga", "Ga", "Ga", "Au", "Au", "Au", "Au", "Au", "Au", "Ga", "Ga", "Ga", "Ga", "Ga", "Ga", "Au", "Au", "Au", "Au", "Au", "Au"], "cartesian_positions_angstrom": [[4.375, 10.657, -15.066], [3.628, 3.624, -15.123], [3.823, 7.127, -14.912], [1.505, 5.411, -14.11], [1.774, 8.808, -13.504], [1.182, 1.844, -13.656], [5.028, 4.911, -13.144], [3.021, 0.158, -12.807], [5.906, 10.318, -12.777], [5.066, 2.35, -12.736], [2.561, 3.667, -12.56], [3.015, 6.82, -12.434], [6.054, 7.188, -12.474], [1.573, 7.976, -10.333], [4.648, 7.985, -10.338], [1.595, 2.755, -10.301], [6.195, 10.748, -10.279], [3.079, 5.407, -10.218], [6.183, 5.449, -10.237], [3.11, -0.007, -10.282], [4.671, 2.699, -10.263], [1.541, 0.93, -9.74], [3.109, 8.956, -9.717], [0.018, 3.623, -9.712], [0.012, 8.942, -9.718], [1.522, 6.245, -9.581], [3.145, 3.602, -9.615], [4.656, 0.9, -9.668], [4.636, 6.249, -9.578], [3.106, 8.96, -7.796], [1.55, 0.907, -7.801], [0.004, 8.955, -7.796], [0.007, 3.599, -7.776], [1.543, 6.27, -7.708], [4.659, 0.897, -7.767], [3.117, 3.594, -7.727], [4.651, 6.272, -7.708], [3.098, 10.76, -7.202], [1.552, 2.688, -7.184], [0.006, 10.755, -7.203], [1.556, 8.076, -7.175], [4.675, 2.688, -7.174], [4.66, 8.08, -7.176], [-0.008, 5.37, -7.138], [3.098, 5.378, -7.131], [-0.002, 5.375, -5.25], [1.554, 8.077, -5.272], [0.003, -0.002, -5.288], [1.551, 2.686, -5.275], [3.104, 5.38, -5.246], [4.659, 8.079, -5.273], [3.102, 10.759, -5.287], [4.666, 2.687, -5.27], [4.658, 6.284, -4.677], [6.213, 8.971, -4.684], [4.659, 0.892, -4.693], [6.215, 3.582, -4.675], [1.55, 6.283, -4.676], [3.106, 8.972, -4.684], [1.552, 0.895, -4.689], [3.107, 3.58, -4.682], [4.659, 6.276, -2.781], [6.212, 8.966, -2.781], [4.659, 0.897, -2.781], [6.212, 3.586, -2.781], [1.553, 6.276, -2.781], [3.106, 8.966, -2.781], [1.553, 0.897, -2.781], [3.106, 3.586, -2.781], [0.0, 5.38, -2.193], [1.553, 8.069, -2.193], [0.0, 0.0, -2.193], [1.553, 2.69, -2.193], [3.106, 5.38, -2.193], [4.659, 8.069, -2.193], [3.106, 10.759, -2.193], [4.659, 2.69, -2.193], [0.0, 5.38, -0.294], [1.553, 8.069, -0.294], [0.0, 0.0, -0.294], [1.553, 2.69, -0.294], [3.106, 5.38, -0.294], [4.659, 8.069, -0.294], [3.106, 10.759, -0.294], [4.659, 2.69, -0.294], [4.659, 6.276, 0.294], [6.212, 8.966, 0.294], [4.659, 0.897, 0.294], [6.212, 3.586, 0.294], [1.553, 6.276, 0.294], [3.106, 8.966, 0.294], [1.553, 0.897, 0.294], [3.106, 3.586, 0.294], [4.659, 6.276, 2.193], [6.212, 8.966, 2.193], [4.659, 0.897, 2.193], [6.212, 3.586, 2.193], [1.553, 6.276, 2.193], [3.106, 8.966, 2.193], [1.553, 0.897, 2.193], [3.106, 3.586, 2.193], [0.0, 5.38, 2.781], [1.553, 8.069, 2.781], [0.0, 0.0, 2.781], [1.553, 2.69, 2.781], [3.106, 5.38, 2.781], [4.659, 8.069, 2.781], [3.106, 10.759, 2.781], [4.659, 2.69, 2.781], [0.0, 5.383, 4.684], [1.552, 8.066, 4.682], [-0.003, -0.0, 4.682], [1.55, 2.693, 4.679], [3.104, 5.382, 4.685], [4.657, 8.066, 4.684], [3.103, 10.761, 4.681], [4.657, 2.692, 4.684], [4.658, 6.273, 5.28], [6.212, 8.962, 5.263], [4.655, 0.899, 5.265], [6.212, 3.592, 5.27], [1.552, 6.276, 5.283], [3.103, 8.966, 5.264], [1.549, 0.902, 5.263], [3.101, 3.59, 5.268], [3.1, 3.597, 7.167], [0.005, 8.957, 7.162], [-0.001, 3.602, 7.17], [1.544, 0.899, 7.161], [3.096, 8.966, 7.164], [4.658, 6.266, 7.189], [4.652, 0.896, 7.168], [1.554, 6.276, 7.196], [4.656, 2.701, 7.733], [4.654, 8.07, 7.74], [-0.004, 10.749, 7.729], [1.548, 2.695, 7.761], [3.104, 5.374, 7.787], [1.555, 8.07, 7.773], [3.091, 10.76, 7.741], [0.003, 5.382, 7.795], [4.658, 2.682, 9.62], [4.659, 8.073, 9.626], [1.54, 2.702, 9.657], [6.18, 10.732, 9.624], [1.558, 8.059, 9.694], [3.091, 5.388, 9.711], [3.101, 0.012, 9.645], [0.02, 5.401, 9.728], [4.655, 0.898, 10.122], [3.106, 3.572, 10.252], [6.197, 3.586, 10.256], [4.655, 6.286, 10.239], [3.117, 8.99, 10.226], [1.568, 6.288, 10.279], [6.204, 8.956, 10.23], [1.52, 0.896, 10.198], [3.305, 3.316, 12.176], [6.003, 3.365, 12.192], [3.322, 8.975, 12.19], [4.582, 6.569, 12.192], [1.245, 0.837, 12.099], [6.1, 8.595, 12.212], [4.646, 0.978, 12.384], [1.88, 6.667, 12.606], [1.425, 9.812, 13.746], [1.539, 2.658, 13.808], [4.695, 4.75, 13.854], [4.437, 9.832, 14.408], [3.671, 1.581, 14.735], [2.113, 5.018, 14.692], [2.507, 7.829, 14.877], [0.292, 9.62, 16.013], [0.325, 2.349, 15.996], [-0.541, 5.852, 15.969], [4.432, 8.033, 16.621], [4.309, 0.585, 17.08], [4.264, 3.632, 16.421], [1.352, 7.476, 17.191], [1.072, 0.6, 17.725], [1.427, 4.502, 17.195], [2.895, 9.475, 18.153], [2.848, 2.476, 18.29], [3.521, 5.914, 17.968], [5.633, 7.795, 18.968], [5.324, 0.414, 19.484], [5.673, 4.126, 18.82], [1.268, 9.623, 20.17], [1.165, 1.967, 20.33], [1.322, 6.023, 19.674], [4.683, 9.088, 21.024], [4.427, 2.675, 20.534], [4.42, 5.887, 20.487]]}}], "run_times": ["structure search with the learned potential PET-MAD, 2 runs (193 to 204 atoms): 1,195 to 1,234 s each on 16 vCPUs (AMD EPYC).", "r²SCAN relaxation in our DFT code, 2 runs (193 to 204 atoms): 317 to 539 s each on 16 vCPUs (Intel Xeon).", "r²SCAN single point in our DFT code (204 atoms): 1,745 s on 16 vCPUs (Intel Xeon).", "r²SCAN single point in our DFT code (193 atoms): 278 s on 16 vCPUs (Intel Xeon)."]}